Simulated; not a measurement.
{"title": "SiH₄(g) → SiH₃* + H*, at the two atoms of one dimer (bare Ge and bare Ge) on Si(001)-2×1", "sort": "dissociative adsorption", "process": "epitaxy on Si from the vapour, or its doping, pretreatment or contamination", "equation": "SiH₄(g) → SiH₃* + H*", "surface": "Si(001)-2×1: rows of dimers, eight to a cell. It is clean. The site is the two atoms of one dimer (Ge and Ge), which are bare. In the equation, * marks a group on the surface.", "molecules": ["silane"], "series": [{"series": "dissociative adsorption, as the site's atoms change (reaction: SiH₄(g) → SiH₃* + H*; crystal: Si; face: (001)-2×1; cover of the other sites: none; site: the two atoms of one dimer)", "what_changes": "the site's atoms", "here": "at the two atoms of one dimer (bare Ge and bare Ge)"}, {"series": "dissociative adsorption, as the reaction changes (crystal: Si; face: (001)-2×1; cover of the other sites: none; at the two atoms of one dimer (bare Ge and bare Ge))", "what_changes": "the reaction", "here": "SiH₄(g) → SiH₃* + H*"}, {"series": "dissociative adsorption, as the crystal changes (reaction: SiH₄(g) → SiH₃* + H*; face: (001)-2×1; cover of the other sites: none; strain: that of growth on Si; at the two atoms of one dimer (bare Ge and bare Ge))", "what_changes": "the crystal", "here": "Si"}, {"series": "dissociative adsorption, as the cover of the other sites changes (reaction: SiH₄(g) → SiH₃* + H*; crystal: Si; face: (001)-2×1; at the two atoms of one dimer (bare Ge and bare Ge))", "what_changes": "the cover of the other sites", "here": "none"}, {"series": "dissociative adsorption, as the site changes (reaction: SiH₄(g) → SiH₃* + H*; crystal: Si; face: (001)-2×1; cover of the other sites: none; site's atoms: Ge and Ge)", "what_changes": "the site", "here": "at the two atoms of one dimer (bare Ge and bare Ge)"}], "method": {"slab": "The slab has 7 atomic layers, and was built at the bulk's r²SCAN+rVV10 lattice constants. Its lowest two layers are held, as is the underside's ending of H. The top's reconstruction and cover were chosen, and weren't tested against others. For this record DFT relaxed all but the 64 held atoms of the slab's 144 (Ge₂Si₁₁₀H₃₂), in a periodic cell of 15.37 by 15.37 Å at 90° (2.36 nm²) that is 25 Å high.", "dft": "Plane-wave PAW DFT in our DFT code, with a cutoff of 510 eV (around which the plane waves fade out), the single k-point (0.25, 0.25), Gaussian smearing of 0.02 eV and a dipole correction. Each gas is one molecule in a box, at the same cutoff. Structures were converged on r²SCAN+rVV10's own forces, to 0.03 eV/Å unless a doubt says otherwise, by our optimiser, in which a learned potential only chooses the next point. Each energy is then a single point with a search for lower electronic states, magnetic ones included. The values in HSE06-D3(BJ), rev-vdW-DF2 and RPBE are such single points on r²SCAN+rVV10's structures, and not those methods' own minima or saddles. RPBE has no dispersion term, so can put a state that dispersion binds, as it does a large adsorbed molecule, far too high.", "search": "Paths were searched with the potential PET-MAD (PET-MAD-S 1.6, learned from r²SCAN without spin), with D3(BJ) added. From 2 choices of reacting atoms it relaxed 228 poses with the bonds half made, tried to climb from 21 of them to saddles, and drove the bonds from 20 other starts, and found 18 paths, repeats included. Some of those tries were on this slab with its other bare atoms of group IV capped by H, since the potential can let them catch the fragments. A saddle from there was only a first guess on the bare slab. 3 of the lowest paths were then tried in DFT. The record gives one that runs downhill from the gas if there is one, and otherwise the lowest, preferring those without side reactions. Each saddle has a negative curvature in DFT, and was followed down on both sides. A lower path, or another reaction altogether, may exist. Any barrier between the gas and the path's start wasn't searched for in DFT.", "zero_point_terms": "They are harmonic, from the vibrations of 11 atoms at and around the reacting bonds, with all the others held. Each is for r²SCAN+rVV10's own states, and needn't suit a method whose value is between others.", "warnings": "The optimiser's points go through the program's interface for dynamics, which can warn of a trajectory's energy whenever the search jumps to an unrelated structure. A real change of electronic state at a given structure shows against its single point, and is then listed as a doubt."}, "known_errors": ["This sort of step missed our check against measurements. Against 3 measured activation energies of hydrides' and HCl's sticking on Si(001) and Ge(001), with zero-point terms added and the lowest of our mechanisms for each, r²SCAN+rVV10 was off by 0.33 eV on average (98% of their mean size), and too low in each. On the same structures the error was 0.26 eV (77%) in HSE06-D3(BJ), 0.21 eV (62%) in rev-vdW-DF2, 0.19 eV (57%) in RPBE. An apparent activation energy of sticking is only a rough measure of the saddle's energy from the gas.", "In 94 random steps of this kind, a second search with two to four times the tries found a path more than 0.1 eV lower, or one with no barrier, in 6, where barriers averaged 1.0 eV. Six slower ones hadn't ended, and neither search can find a mechanism that wasn't among its routes.", "On our structures, mostly of non-metals, VASP's single points repeated 133 of r²SCAN+rVV10's barriers to 0.008 eV on average (1% of their mean size), and 159 reaction energies to 0.012 eV (1%). A finer k-mesh moved such values by under 0.01 eV on average (under 1%), and by 0.17 eV at most.", "Energies are electronic ones, extrapolated to no smearing, with no zero-point, thermal or entropy terms and no spin–orbit coupling. They hold for this slab and coverage, and the slab's size wasn't varied for this case."], "reacting_bonds": {"site_and_mechanism": "SiH₃ goes to a surface Ge atom and H to the other", "bonds_to_form": ["Si145–Ge12", "H146–Ge11"], "bonds_to_break": ["Si145–H146"]}, "outcome": "One saddle was found on the path.", "values": [{"quantity": "barrier", "definition": "The energy of the saddle less that of the adsorbed complex. The path itself starts 0.03 eV above the latter, and no barrier between those two was calculated.", "eV": {"r²SCAN+rVV10": 0.55, "HSE06-D3(BJ)": 0.67, "rev-vdW-DF2": 0.67, "RPBE": 0.51}, "agreement": "The slab's 3 methods with dispersion span 0.12 eV, or 22% of r²SCAN+rVV10's value.", "zero_point_term_to_add_eV": {"r²SCAN+rVV10": -0.05}}, {"quantity": "saddle's energy from the gas", "definition": "The energy of the saddle less that of the reactants apart. It's negative where the saddle lies below the gas's level.", "eV": {"r²SCAN+rVV10": 0.14, "HSE06-D3(BJ)": 0.14, "rev-vdW-DF2": 0.31, "RPBE": 0.69}, "agreement": "The slab's 3 methods with dispersion agree on the sign, and span 0.17 eV, or 121% of r²SCAN+rVV10's value. RPBE, without dispersion, has the same sign as r²SCAN+rVV10.", "zero_point_term_to_add_eV": {"r²SCAN+rVV10": -0.01}}, {"quantity": "reverse barrier", "definition": "The energy of the saddle less that of the path's end.", "eV": {"r²SCAN+rVV10": 1.78, "HSE06-D3(BJ)": 1.85, "rev-vdW-DF2": 1.62, "RPBE": 1.63}, "agreement": "The slab's 3 methods with dispersion span 0.23 eV, or 13% of r²SCAN+rVV10's value.", "zero_point_term_to_add_eV": {"r²SCAN+rVV10": -0.05}}, {"quantity": "largest rise", "definition": "Each method's own largest rise from one state to a later one, between the reactants and the products, among the states that it calculated. In r²SCAN+rVV10 it's from the adsorbed complex to the saddle.", "eV": {"r²SCAN+rVV10": 0.55, "HSE06-D3(BJ)": 0.67, "rev-vdW-DF2": 0.67, "RPBE": 0.69}, "agreement": "The slab's 3 methods with dispersion span 0.12 eV, or 22% of r²SCAN+rVV10's value.", "zero_point_term_to_add_eV": {"r²SCAN+rVV10": -0.05}}, {"quantity": "adsorption energy", "definition": "The energy of the adsorbed complex less that of the reactants apart. It's negative where the gas binds, before it reacts. Only places near the reacting sites were searched.", "eV": {"r²SCAN+rVV10": -0.41, "HSE06-D3(BJ)": -0.53, "rev-vdW-DF2": -0.36, "RPBE": 0.17}, "agreement": "The slab's 3 methods with dispersion agree on the sign, and span 0.17 eV, or 41% of r²SCAN+rVV10's value. RPBE, without dispersion, has the opposite sign to r²SCAN+rVV10.", "zero_point_term_to_add_eV": {"r²SCAN+rVV10": 0.04}}, {"quantity": "reaction energy", "definition": "The energy of the path's end less that of the reactants apart. It's negative where the step releases energy. The product is the minimum in which this path ends, and may not be the lowest.", "eV": {"r²SCAN+rVV10": -1.64, "HSE06-D3(BJ)": -1.71, "rev-vdW-DF2": -1.31, "RPBE": -0.94}, "agreement": "The slab's 3 methods with dispersion agree on the sign, and span 0.40 eV, or 24% of r²SCAN+rVV10's value. RPBE, without dispersion, has the same sign as r²SCAN+rVV10.", "zero_point_term_to_add_eV": {"r²SCAN+rVV10": 0.04}}], "rate_constants": {"about": "log₁₀ of rates in s⁻¹ over one saddle at one site, by harmonic transition-state theory. Each takes its method's energies, and r²SCAN+rVV10's quantum vibrations of the atoms that the zero-point terms cover, with those under 50 cm⁻¹ raised to that. The spread is that of the methods with dispersion. It isn't the whole error, since tunnelling, other paths, anharmonic motion and the other atoms' entropy are left out. None is given where a barrier is too low for the theory, or from a molecule that the method binds by under 3kT. They haven't been checked against measurements, and aren't rates of growth or etching.", "tables": [{"of": "From the gas over the saddle. It's for a free site and an ideal gas at 1 Torr, and holds while adsorbed molecules mostly desorb again. None is given where they would mostly fill the site.", "rates": [{"celsius": 400, "log10_per_second": {"r²SCAN+rVV10": 1.8, "HSE06-D3(BJ)": 1.8, "rev-vdW-DF2": 0.6, "RPBE": -2.2}, "spread_in_decades": 1.2}, {"celsius": 600, "log10_per_second": {"r²SCAN+rVV10": 2.2, "HSE06-D3(BJ)": 2.2, "rev-vdW-DF2": 1.2, "RPBE": -0.9}, "spread_in_decades": 1.0}, {"celsius": 800, "log10_per_second": {"r²SCAN+rVV10": 2.5, "HSE06-D3(BJ)": 2.5, "rev-vdW-DF2": 1.7, "RPBE": 0.0}, "spread_in_decades": 0.8}, {"celsius": 1000, "log10_per_second": {"r²SCAN+rVV10": 2.7, "HSE06-D3(BJ)": 2.7, "rev-vdW-DF2": 2.1, "RPBE": 0.6}, "spread_in_decades": 0.6}]}, {"of": "From the adsorbed complex over the saddle. The molecule can desorb instead, so this doesn't rank gases by how readily they react.", "rates": [{"celsius": 400, "log10_per_second": {"r²SCAN+rVV10": 8.5, "HSE06-D3(BJ)": 7.6, "rev-vdW-DF2": 7.6, "RPBE": null}, "spread_in_decades": 0.9}, {"celsius": 600, "log10_per_second": {"r²SCAN+rVV10": 9.4, "HSE06-D3(BJ)": 8.7, "rev-vdW-DF2": 8.7, "RPBE": null}, "spread_in_decades": 0.7}, {"celsius": 800, "log10_per_second": {"r²SCAN+rVV10": 10.0, "HSE06-D3(BJ)": 9.4, "rev-vdW-DF2": 9.4, "RPBE": null}, "spread_in_decades": 0.6}, {"celsius": 1000, "log10_per_second": {"r²SCAN+rVV10": 10.4, "HSE06-D3(BJ)": 9.9, "rev-vdW-DF2": null, "RPBE": null}}]}, {"of": "Backwards from the path's end over the saddle.", "rates": [{"celsius": 400, "log10_per_second": {"r²SCAN+rVV10": -0.2, "HSE06-D3(BJ)": -0.7, "rev-vdW-DF2": 1.0, "RPBE": 0.9}, "spread_in_decades": 1.7}, {"celsius": 600, "log10_per_second": {"r²SCAN+rVV10": 2.8, "HSE06-D3(BJ)": 2.4, "rev-vdW-DF2": 3.7, "RPBE": 3.7}, "spread_in_decades": 1.3}, {"celsius": 800, "log10_per_second": {"r²SCAN+rVV10": 4.7, "HSE06-D3(BJ)": 4.4, "rev-vdW-DF2": 5.4, "RPBE": 5.4}, "spread_in_decades": 1.0}, {"celsius": 1000, "log10_per_second": {"r²SCAN+rVV10": 6.0, "HSE06-D3(BJ)": 5.7, "rev-vdW-DF2": 6.6, "RPBE": 6.6}, "spread_in_decades": 0.9}]}]}, "notes": ["HSE06-D3(BJ)'s values are less sure, since the program warned of the surface before the step, the saddle, the path's end and the adsorbed complex (dispersion reference change)."], "states": {"about": "All of these are r²SCAN+rVV10's, unless a key names another method. An atom's number is its place in the cell, and a bonded neighbour is any atom within about 1.3 times the sum of the covalent radii, which at a saddle can be a mere contact. Energies count from the surface before the step, with any arriving gas far away. An imaginary wavenumber is from DFT's curvature along a direction that the optimiser's model gave, so its size is a lower limit. Stiff vibrations are the harmonic ones above 1300 cm⁻¹, of the atoms around the reacting bonds alone. Bader's charges are left out where their basins were doubtful, and on a slab with covalent bonds between like atoms, where their signs can mislead. Löwdin's are on another scale, and are too positive by the electrons that their orbitals miss, as their mean shows. A slab's gap and edges are those of the whole thin slab at its k-points, surface states and underside included, so they aren't the material's own. Those points omit Γ, so they can overstate even the slab's gap, and serve only to compare states. Where a molecule has no bound empty level, its LUMO is a state of its box. The dipole is the whole cell's, and is positive where its positive end is on top.", "in_order": [{"state": "the surface before the step", "is": "a minimum", "bonded_neighbours_Å": {"Ge11": "Si23 2.38, Si27 2.38, Ge12 2.52", "Ge12": "Si28 2.47, Si24 2.47, Ge11 2.52"}, "loewdin_charges_e": {"Ge11": 0.19, "Ge12": -0.13, "mean of all atoms": 0.04}, "gap_eV": {"r²SCAN+rVV10": 0.61, "HSE06-D3(BJ)": 0.98}, "band_edges_from_the_vacuum_eV": {"r²SCAN+rVV10": {"highest_filled": -5.32, "lowest_empty": -4.72}, "HSE06-D3(BJ)": {"highest_filled": -5.48, "lowest_empty": -4.5}}, "dipole_e_Å": -0.29}, {"state": "the arriving gas", "is": "a molecule of SiH₄", "lengths_Å": {"Si145–H146": 1.48}, "stiff_vibrations_per_cm": [2237, 2242, 2243, 2244], "bonded_neighbours_Å": {"Si145": "H148 1.48, H147 1.48, H146 1.48, H149 1.48", "H146": "Si145 1.48"}, "loewdin_charges_e": {"Si145": 0.56, "H146": -0.08, "mean of all atoms": 0.05}, "homo_lumo_gap_eV": {"r²SCAN+rVV10": 8.81, "HSE06-D3(BJ)": 9.0}}, {"state": "the adsorbed complex", "is": "a minimum off the path, the lowest that was found with the gas whole, which may lie at another site", "energy_eV": -0.41, "lengths_Å": {"Si145–H146": 1.48, "H147–Ge11": 1.94, "Si145–Ge11": 3.1}, "stiff_vibrations_per_cm": [1847, 2240, 2268, 2282], "bonded_neighbours_Å": {"Ge11": "H147 1.94, Si23 2.40, Si27 2.40, Ge12 2.55", "Si145": "H148 1.47, H146 1.48, H149 1.48, H147 1.54", "H146": "Si145 1.48", "H147": "Si145 1.54, Ge11 1.94"}, "loewdin_charges_e": {"Ge11": 0.16, "Si145": 0.63, "H146": -0.07, "H147": -0.07, "mean of all atoms": 0.04}, "gap_eV": {"r²SCAN+rVV10": 0.63, "HSE06-D3(BJ)": 1.0}, "dipole_e_Å": -0.04, "other_bonds_since_the_reactants": "Ge11–H147 formed"}, {"state": "the path's start", "is": "a minimum", "energy_eV": -0.38, "lengths_Å": {"Si145–Ge12": 3.86, "H146–Ge11": 1.95, "Si145–H146": 1.53}}, {"state": "the saddle", "is": "a saddle", "energy_eV": 0.14, "lengths_Å": {"Si145–Ge12": 2.74, "H146–Ge11": 1.66, "Si145–H146": 1.78}, "angles_deg": {"H146–Si145–Ge12": 80, "Si145–H146–Ge11": 121}, "imaginary_wavenumber_per_cm": 267, "stiff_vibrations_per_cm": [1597, 2140, 2196, 2235], "bonded_neighbours_Å": {"Ge11": "H146 1.66, Si23 2.39, Si27 2.40, Ge12 2.51", "Ge12": "Si24 2.42, Si28 2.43, Si145 2.74, Ge11 2.51", "Si145": "H148 1.48, H147 1.48, H149 1.49, H146 1.78, Ge12 2.74", "H146": "Ge11 1.66, Si145 1.78"}, "loewdin_charges_e": {"Ge11": 0.1, "Ge12": -0.18, "Si145": 0.6, "H146": -0.05, "mean of all atoms": 0.04}, "gap_eV": {"r²SCAN+rVV10": 0.64, "HSE06-D3(BJ)": 1.02}, "dipole_e_Å": -0.14}, {"state": "the path's end", "is": "a minimum", "energy_eV": -1.64, "lengths_Å": {"Si145–Ge12": 2.37, "H146–Ge11": 1.54, "Si145–H146": 4.15}, "stiff_vibrations_per_cm": [2063, 2196, 2218, 2228], "bonded_neighbours_Å": {"Ge11": "H146 1.54, Si23 2.40, Si27 2.40, Ge12 2.49", "Ge12": "Si145 2.37, Si24 2.40, Si28 2.40, Ge11 2.49", "Si145": "H148 1.48, H149 1.48, H147 1.49, Ge12 2.37", "H146": "Ge11 1.54"}, "loewdin_charges_e": {"Ge11": 0.07, "Ge12": -0.06, "Si145": 0.46, "H146": -0.01, "mean of all atoms": 0.04}, "gap_eV": {"r²SCAN+rVV10": 0.64, "HSE06-D3(BJ)": 1.02}, "dipole_e_Å": -0.2}]}, "structures": {"about": "Positions in Å of the reacting groups and the atoms that hold them, with the vacuum along +z. The slab is periodic in its plane, so two bonded atoms may be printed a cell apart. The minima and saddles are r²SCAN+rVV10's.", "the path's start": "Ge11 8.56 7.69 14.72; Ge12 11.01 7.69 15.44; Si23 7.79 5.63 13.77; Si24 11.43 5.87 13.81; Si27 7.79 9.74 13.77; Si28 11.43 9.50 13.81; Si145 8.00 7.66 17.86; H146 7.55 7.67 16.39; H147 8.78 6.43 18.07; H148 8.79 8.89 18.08; H149 6.73 7.67 18.62", "the saddle": "Ge11 8.43 7.69 14.77; Ge12 10.90 7.69 15.22; Si23 7.79 5.61 13.77; Si24 11.44 5.81 13.78; Si27 7.79 9.77 13.77; Si28 11.44 9.57 13.79; Si145 9.51 7.58 17.58; H146 8.17 7.67 16.42; H147 10.28 6.34 17.86; H148 10.14 8.86 17.97; H149 8.30 7.45 18.44", "the path's end": "Ge11 8.30 7.68 15.02; Ge12 10.79 7.68 15.07; Si23 7.80 5.68 13.80; Si24 11.42 5.79 13.74; Si27 7.80 9.69 13.80; Si28 11.43 9.59 13.75; Si145 11.87 7.62 17.18; H146 7.79 7.68 16.47; H147 13.34 7.70 16.95; H148 11.44 8.75 18.03; H149 11.56 6.33 17.85"}, "run_times": ["relaxations with the learned potential PET-MAD and D3(BJ) (144 atoms): 112 s on 8 vCPUs (AMD EPYC).", "r²SCAN+rVV10 relaxation in our DFT code, with the learned potential PET-MAD choosing the steps, 8 runs (144 to 149 atoms): 55 to 296 s each on 16 vCPUs (AMD EPYC, Intel Xeon).", "r²SCAN+rVV10 single point in our DFT code, with a search for lower electronic states, 11 runs (144 to 149 atoms): 121 to 417 s each on 16 vCPUs (AMD EPYC, Intel Xeon).", "search for the step's paths with the learned potential PET-MAD and D3(BJ), 2 runs (149 to 163 atoms): 1,710 to 4,235 s each on 16 vCPUs (AMD EPYC, Intel Xeon).", "r²SCAN+rVV10 relaxation of a molecule in our DFT code, with the learned potential PET-MAD choosing the steps (5 atoms): 19 s on 8 vCPUs (AMD EPYC).", "r²SCAN+rVV10 single point of a molecule in our DFT code, with a search for lower electronic states (5 atoms): 20 s on 8 vCPUs (AMD EPYC).", "r²SCAN+rVV10 search for saddles and their ends in our DFT code, with the learned potential PET-MAD choosing the steps (149 atoms): 1,348 s on 16 vCPUs (AMD EPYC).", "rev-vdW-DF2 single point of a molecule in our DFT code, with a search for lower electronic states (5 atoms): 10 s on 8 vCPUs (AMD EPYC).", "RPBE single point of a molecule in our DFT code, with a search for lower electronic states (5 atoms): 6 s on 8 vCPUs (AMD EPYC).", "HSE06-D3(BJ) single point of a molecule in our DFT code, with a search for lower electronic states (5 atoms): 15 s on 8 vCPUs (AMD EPYC).", "rev-vdW-DF2 single point in our DFT code, with a search for lower electronic states (144 atoms): 125 s on 16 vCPUs (Intel Xeon).", "RPBE single point in our DFT code, with a search for lower electronic states (144 atoms): 60 s on 16 vCPUs (AMD EPYC).", "HSE06-D3(BJ) single point in our DFT code, with a search for lower electronic states (144 atoms): 20 s on one H200.", "rev-vdW-DF2 single points on 3 structures in our DFT code, with a search for lower electronic states (149 atoms): 297 s on 16 vCPUs (AMD EPYC).", "RPBE single points on 3 structures in our DFT code, with a search for lower electronic states (149 atoms): 241 s on 16 vCPUs (AMD EPYC).", "HSE06-D3(BJ) single points on 3 structures in our DFT code, with a search for lower electronic states (149 atoms): 56 s on one H200.", "r²SCAN+rVV10 force constants by finite differences in our DFT code, 4 runs (144 to 149 atoms): 320 to 879 s each on 16 vCPUs (AMD EPYC).", "r²SCAN+rVV10 force constants by finite differences in our DFT code (5 atoms): 48 s on 8 vCPUs (AMD EPYC)."]}